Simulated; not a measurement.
{"formula": "ZnMnF4", "space_group": "P2_1/c", "property": "orbital make-up of the electronic states", "method": {"name": "r²SCAN+U (U = 1.7 eV on Mn), with Löwdin's projections of the states", "program": "our DFT code", "known_error": "In our tests on eleven compounds of Cr to Ni, VASP's U, which acts on other orbitals than our DFT code's, gave the d states 1 to 9 points more of the valence edge, in one made the lowest empty state another band's, and moved the d states' centre up by up to 0.4 eV and the anion's p down by up to 0.6 in the five where those were compared, while another choice of orbitals often changes a share by 10 to 60% of itself."}, "notes": ["Our DFT code projects the states on free atoms' orbitals, made orthogonal by Löwdin's method, and our own script averages over energy, so counts and shares are approximate.", "A shell's centre is the mean energy of the middle 80% of its filled states, over all its element's atoms, and its marks are the means around their 10% and 90% points. Its count includes its share of the bonds, so a formally empty shell has one too.", "What a shell has below the lowest energy that is counted, as in the 2s bands of N, O and F, is left out, so its count can be short.", "In our tests against measurement (in arXiv:1505.05245 and arXiv:2007.11150), r²SCAN put the d states of Zn and Cd 1.6 to 3.2 eV too high.", "Energies are from the valence-band top, and states are counted down to −12 eV, or −17 for Zn 3d. A shell may have gaps between its marks, so its centre is a mean and needn't be a level. Weight in a distant band can pull a mark far out, and the centre too.", "The U lowers the filled states of the shell that it acts on and raises the empty ones, so these figures depend on its size.", "The shares of the highest filled and the lowest empty state are means over any states that are degenerate with them. Those within 0.3 eV can differ, since a flatter band nearby can outweigh that state.", "The remaining notes are on the crystal's structure and ground state.", "In our tests on five chlorides and bromides, the gap in r²SCAN with a U was up to 1.5 eV too narrow. We have tested no fluoride, whose gap may be several eV too narrow.", "r²SCAN+U can choose the wrong magnetic order, or give one to a crystal that really has none."], "caution": "Some of these results are doubtful; see the notes after them.", "structure": {"cell": {"a": 5.746, "b": 4.818, "c": 5.751, "beta": 111.73}, "sites": [["Zn", "2a", 0, 0, 0], ["Mn", "2d", 0.5, 0, 0.5], ["F", "4e", 0.1423, 0.2031, 0.3387], ["F", "4e", 0.3416, 0.6808, 0.6387]], "relaxed_in": "r²SCAN+U (U = 1.7 eV on Mn)", "starting_structure": "a calculated one from the Alexandria database"}, "values": {"filled_shells": {"Zn 3d": {"electrons_per_atom": 10.0, "centre_eV": -4.44, "lower_mark_eV": -6.1, "upper_mark_eV": -2.5}, "Mn 3d": {"electrons_per_atom": 5.1, "centre_eV": -1.62, "lower_mark_eV": -5.0, "upper_mark_eV": -0.1}, "F 2p": {"electrons_per_atom": 5.8, "centre_eV": -4.39, "lower_mark_eV": -6.2, "upper_mark_eV": -2.5}}, "shares_within_0.3_eV_of_the_valence_band_top_percent": {"Mn 3d": 70, "F 2p": 27, "Zn 3d": 1, "the rest": 2}, "shares_within_0.3_eV_of_the_conduction_band_bottom_percent": {"F 2p": 3, "Mn 3d": 1, "the rest": 97}, "shares_of_the_highest_filled_state_percent": {"Mn 3d": 67, "F 2p": 29, "Zn 3d": 2, "the rest": 2}, "shares_of_the_lowest_empty_state_percent": {"F 2p": 1, "the rest": 98}}, "ground_state": {"method": "r²SCAN+U", "program": "our DFT code", "energy_above_hull_meV_per_atom": 3, "magnetic_order": "antiferromagnetic"}, "notes_on_the_results": {"notes": ["The rest of the states lies in shells that aren't named, such as most elements' outer s, or in no orbital, as between the atoms. At the conduction-band bottom it is so large that the named shells are a poor description. Most metals' empty p shells aren't projected on, so their neighbours' counts and shares take in part of that weight."]}, "run_times": {"this_property": ["Our DFT code, r²SCAN+U single point with density of states (24 atoms, 75 k-points, 720-point k-mesh for the density of states, spin-polarised): 85 s on 16 vCPUs (AMD EPYC)."]}}